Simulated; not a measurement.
{"formula": "La2Pd6B", "space_group": "R-3m", "property": "plasma frequency and Fermi velocity", "method": {"name": "r²SCAN", "program": "The DFT code and BoltzTraP2 26.3.1", "known_error": "In our tests on 28 metals, its plasma frequencies missed the measured ones by 13% in the median and were mostly too high, most of all in the magnets Fe and FeSn, at 1.7 and 2.6 times the measured."}, "notes": ["BoltzTraP2 interpolated the bands from 1024 irreducible k-points. The sums over the Fermi surface are at 300 K, without spin–orbit coupling. The plasma frequency is Drude's, unscreened. All electrons are taken to have one mean free path λ, which isn't calculated. Correlations that make electrons heavier are left out."], "structure": {"cell": {"a": 5.9, "c": 15.653}, "sites": [["La", "6c", 0, 0, 0.254], ["Pd", "18h", 0.1655, 0.8345, 0.5783], ["B", "3a", 0, 0, 0]], "relaxed_in": "r²SCAN", "starting_structure": "a calculated one from the Alexandria database"}, "values": {"plasma_frequency_eV": 3.07, "rms_fermi_velocity_1e5_m_per_s": 5.13, "resistivity_times_mean_free_path_1e-16_ohm_m2": 28.8, "lowest_plasma_frequency_eV": 2.75, "highest_plasma_frequency_eV": 3.22, "resistivity_times_mean_free_path_along_best_axis_1e-16_ohm_m2": 25.2, "resistivity_times_mean_free_path_along_worst_axis_1e-16_ohm_m2": 40.5}, "ground_state": {"method": "r²SCAN", "program": "dft", "energy_above_hull_meV_per_atom": 10, "magnetic_order": "none"}, "notes_on_the_results": {"notes": ["The plasma frequency is 3.22 eV in the ab plane and 2.75 along c, with a root mean square of 3.07. On their own k-mesh, these sums have 0.24 states per eV and atom at the Fermi level.", "The resistivity times λ is 25.2 × 10⁻¹⁶ Ω m² in the ab plane and 40.5 along c, with a harmonic mean of 28.8."]}, "run_times": {"this_property": ["r²SCAN single point with band energies (9 atoms, 7×7×7 k-mesh, bands at 55 k-points): 16 s on 4 vCPUs (AMD EPYC).", "r²SCAN single point with band energies, 3 runs (9 atoms, 7×7×7 k-mesh): from 10 s (bands at 146 k-points) to 16 s (bands at 366 k-points) on 16 vCPUs, summing to 38 s.", "BoltzTraP2, band interpolation and Boltzmann transport, 4 runs (9 atoms): from 3 s (3 bands, 55 irreducible k-points) to 8 s (4 bands, 1,024 irreducible k-points) on 4 vCPUs, summing to 20 s.", "r²SCAN single point with band energies, 3 runs (9 atoms, 7×7×7 k-mesh): from 10 s (bands at 320 k-points) to 27 s (bands at 1,024 k-points) on 16 vCPUs (AMD EPYC), summing to 52 s.", "Together these used 26 vCPU-minutes."]}}